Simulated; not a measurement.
{"formula": "K3B6O10Br", "space_group": "R3m", "property": "point defect", "of": {"defect": "Br vacancy"}, "method": {"name": "HSE06 supercell at one k-point, with the atoms held where r²SCAN left them after a search in PBEsol, and corrected for its size", "program": "VASP 6.6.1, with our DFT code for the band gap and the permittivities, and pydefect 0.10.1 for the correction", "known_error": "Seven anion vacancies' levels were 0.5 eV from measured ones on average."}, "notes": ["Charges from +1 to −1 were calculated, in a supercell of 80 atoms whose images lie 10.1 Å apart. There, at one mean-value k-point, away from Γ, VASP relaxed six defect structures with PBEsol, and then, with r²SCAN, the best at each charge that the defect held. A relaxation stops, often at its first step in the second functional, once it is predicted to gain under 4 meV more in the first or 8 meV in the second, and that gain is counted. One that runs out of steps may have up to 50 meV left. The size correction (after Kumagai and Oba) uses a static permittivity of 4.9 to 5.1 by axis.", "The remaining notes are on the crystal's structure and ground state.", "The gap in r²SCAN is typically 20 to 30% too narrow, by our tests."], "caution": "Some of these results are doubtful; see the notes after them.", "structure": {"cell": {"a": 10.114, "c": 8.859}, "sites": [["K", "9b", 0.1527, 0.8473, 0], ["B", "9b", 0.1501, 0.8499, 0.5538], ["B", "9b", 0.2461, 0.7539, 0.3359], ["O", "3a", 0, 0, 0.6624], ["O", "9b", 0.2222, 0.7778, 0.4928], ["O", "18c", 0.1002, 0.4328, 0.2572], ["Br", "3a", 0, 0, 0.2205]], "relaxed_in": "r²SCAN", "starting_structure": "a measured one from the Crystallography Open Database"}, "values": {"host_band_gap_eV": 6.65, "stable_charges": [1, 0, -1], "transition_levels": [{"charges": "+1/0", "above_valence_band_eV": 4.7, "below_conduction_band_eV": 1.95}, {"charges": "0/-1", "above_valence_band_eV": 6.27, "below_conduction_band_eV": 0.38}]}, "ground_state": {"method": "r²SCAN", "program": "our DFT code", "energy_above_hull_meV_per_atom": 0, "magnetic_order": "none"}, "notes_on_the_results": {"notes": ["VASP then ran HSE06 on three of the defect's structures and on the perfect cell, with the atoms held. Those are the states that were stable in r²SCAN or might become so, and the hybrid hasn't tested any other charge. The valence-band top is the perfect cell's highest level, moved by r²SCAN's step from its k-point to the true top, and the gap of 6.7 eV is HSE06's by our DFT code.", "As the Fermi level rises through the gap, the defect's charge goes from +1 to 0, then −1. (+1/0) lies 4.70 eV above the valence-band top and 1.95 eV below the conduction-band bottom. (0/−1) lies 6.27 eV above the valence-band top and 0.38 eV below the conduction-band bottom.", "Counting from the valence-band top, the study from r²SCAN's energies, in the same gap, has (+1/0) at 4.61 eV; (0/−1) at 6.29 eV.", "At a charge of +1, its 6 nearest K (at first 3.32 Å away) move about 0.2 Å outwards, its 10 nearest O (at first 3.91 to 4.00 Å away) move by under 0.05 Å on average, and its 3 nearest B (at first 3.95 Å away) move by under 0.05 Å on average. At a charge of 0, with one unpaired electron and 81% of the atoms' spin on six K, its 6 nearest K (at first 3.32 Å away) move by under 0.05 Å on average, its 10 nearest O (at first 3.91 to 4.00 Å away) move by under 0.05 Å on average, and its 3 nearest B (at first 3.95 Å away) move by under 0.05 Å on average. At a charge of −1, its 6 nearest K (at first 3.32 Å away) move about 0.1 Å inwards, its 10 nearest O (at first 3.91 to 4.00 Å away) move by under 0.05 Å on average, and its 3 nearest B (at first 3.95 Å away) move by under 0.05 Å on average.", "In the study in r²SCAN, the last electron at a charge of −1 is bound hardly more deeply, if at all, than one that traps itself in the perfect crystal, which gains 0.92 eV with its self-interaction avoided. So it may belong or pass to the host, and that charge may not be stable. HSE06 often makes so wide a gap too narrow, by a few tenths of an eV or, in the widest, by over 2 eV, so levels may lie further from one edge or both than is given, and one just inside the true gap may be missed."]}, "run_times": {"this_property": ["Our DFT code, r²SCAN single point (20 atoms, 54 k-points): 11 s on 4 vCPUs (AMD EPYC).", "Our DFT code, HSE06 single point (20 atoms, 3×3×3 k-mesh): 18 s on 16 vCPUs (Intel Xeon).", "Our DFT code, r²SCAN single point with band energies (20 atoms, 100 k-points, bands at 4 k-points): 15 s on 4 vCPUs (Intel Xeon).", "Our DFT code, r²SCAN DFPT Γ-point phonons, permittivity and Born charges with their ground state (20 atoms, 54 k-points, further k-points of its own for the field's response): 35 s on 16 vCPUs (AMD EPYC).", "pydefect, finite-size charge corrections, 7 runs: 2 to 4 s each on 4 vCPUs, summing to 17 s.", "Its runs, timed or not, include those on the perfect crystal, and the semilocal search for the defect's structures."]}}